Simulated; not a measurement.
{"formula": "IrSi", "space_group": "P2_1/c", "property": "relaxed structure and formation energy", "method": {"name": "r²SCAN", "program": "our DFT code", "known_error": "On alloys and other crystals with few anions or none in our tests, it missed measured formation enthalpies by 0.05 eV per atom and volumes by 1.5% on average. Its competing phases and elements may have used any of our builds. Put on one zero, their energies agreed within 0.13 meV per atom in nine of ten, but about one magnetic run in fifty ended in another state."}, "notes": ["A learned potential took the relaxation's first steps, and DFT finished it. No distortion of lower symmetry was looked for, except any that an order of spins or orbitals brings, so the crystal may be unstable against one.", "The values with spin–orbit coupling rest on a further run, with no atom moved. All the others leave it out. In our tests on six compounds, our DFT code and VASP differed by 0.01 eV per atom on average in the coupling's effect on the formation energy.", "The hull is built from a list of measured and predicted phases of these elements, in the same method. Most of those were relaxed by a learned potential and then loosely by DFT, which in a few left the potential's cell as it was.", "In our tests the cohesive energies of 22 transition metals missed by 0.4 eV per atom on average, and a compound carries its elements' errors in proportion.", "The states at the Fermi level are averaged over about 0.1 eV.", "The formation energy is relative to fcc Ir and diamond Si."], "values": {"formation_energy_eV_per_atom": -0.675, "energy_above_hull_meV_per_atom": 56, "cohesive_energy_eV_per_atom": 6.57, "band_gap_eV": 0.0, "states_at_fermi_level_per_eV_per_atom": 0.08, "unenhanced_sommerfeld_coefficient_mJ_per_K2_per_mol_of_atoms": 0.18, "density_g_per_cm3": 13.26, "volume_Å3_per_atom": 13.79, "magnetic_order": "none", "formation_energy_with_spin_orbit_eV_per_atom": -0.643, "band_gap_with_spin_orbit_eV": 0.0, "states_at_fermi_level_with_spin_orbit_per_eV_per_atom": 0.08, "dimensions_of_bonding": 3, "is_polar": false, "nearest_neighbours_Å": {"Ir–Si": 2.4}, "neighbours": {"Ir": "6 Si at 2.40 to 2.69 Å and 6 Ir at 2.82 to 3.14 Å", "Si": "6 Ir at 2.40 to 2.69 Å and 2 Si at 2.60 and 2.75 Å"}, "lowest_mixture_of_other_formulas": [{"formula": "Ir4Si5", "space_group": "P2_1/m", "share_of_atoms": 0.643, "formation_energy_eV_per_atom": -0.716, "structure_is_from": "the Materials Project"}, {"formula": "Ir3Si2", "space_group": "P-3m1", "share_of_atoms": 0.357, "formation_energy_eV_per_atom": -0.68, "structure_is_by_analogy": true}], "energy_above_that_mixture_meV_per_atom": 29}, "measured": ["Measured on IrSi (Pnma): density 13.1 g/cm³.", "Measured on IrSi (MnP type, Pnma): density 13.067 g/cm³ (X-ray density).", "Measured on IrSi (Pnma): formation enthalpy -127.6 kJ/mol (powder, high-temperature mixing calorimetry).", "Measured on IrSi (Pnma): formation enthalpy -134 kJ/mol (298 K).", "Measured on IrSi (Pnma): formation enthalpy -129 kJ/mol.", "Measured on SiIr (Pnma): volume 13.99 Å³/atom (diffraction)."], "structure": {"cell": {"a": 4.604, "b": 4.537, "c": 5.763, "beta": 113.53}, "sites": [["Ir", "4e", 0.2049, 0.1373, 0.3659], ["Si", "4e", 0.28, 0.6412, 0.541]], "relaxed_in": "r²SCAN", "before_relaxation": {"source": "a calculated one from the Open Quantum Materials Database", "space_group": "P2_1/c", "cell": {"a": 4.647, "b": 4.576, "c": 5.78, "beta": 113.8}, "sites": [["Ir", "4e", 0.2045, 0.139, 0.3684], ["Si", "4e", 0.2822, 0.6428, 0.5448]]}}, "notes_on_the_results": {"notes": ["The crystal lies 56 meV per atom above another structure of this formula, a measured one (COD 1527672) in space group Pnma. That structure has a formation energy of −0.731 eV per atom and 14.1 Å³ per atom, and is listed with 8 atoms in its primitive cell. On its own mesh of k-points, that structure's gap is zero in r²SCAN.", "The relaxed crystal is itself among the listed phases, one built by analogy with a form of RhSi.", "No lower state came from starting with parallel spins.", "It has no gap, as the valence and conduction bands overlap, by at least 0.24 eV.", "With spin–orbit coupling it has no gap, as the valence and conduction bands overlap by at least 0.26 eV. Without it there is none, as they overlap by at least 0.24 eV. The two overlaps come from different k-points, so a change in them needn't all be the coupling's."]}, "run_times": {"relaxation_and_ground_state": ["The learned potential PET-MAD, first guess at the structure, which DFT may not use (8 atoms): 12 s on 4 vCPUs (AMD EPYC).", "Our DFT code, r²SCAN single point, 4 runs (8 atoms): from 5 s (90 k-points, spin-polarised) to 10 s (280 k-points, spin-polarised, light settings) on 4 vCPUs (AMD EPYC), summing to 30 s.", "Our DFT code, r²SCAN single point (8 atoms, 810 k-points): 7 s on 16 vCPUs (AMD EPYC).", "Our DFT code, r²SCAN relaxation (8 atoms, 336 k-points, 8 steps): 10 s on 16 vCPUs (AMD EPYC).", "Our DFT code, r²SCAN single point with band energies, 2 runs (8 atoms, 420 k-points): 10 s (bands at 534 k-points) and 20 s (bands at 1,857 k-points) on 16 vCPUs (AMD EPYC).", "Our DFT code, r²SCAN single point with band energies (8 atoms, 420 k-points, bands at 19 k-points): 13 s on 4 vCPUs (AMD EPYC).", "Our DFT code, r²SCAN single point with density of states (8 atoms, 160 k-points, 1,280-point k-mesh for the density of states): 7 s on 16 vCPUs (AMD EPYC).", "Our DFT code, r²SCAN+SOC single point with density of states (8 atoms, 160 k-points, 1,280-point k-mesh for the density of states): 69 s on 16 vCPUs (AMD EPYC).", "Our DFT code, r²SCAN+SOC single point with band energies (8 atoms, 160 k-points, bands at 15 k-points): 11 s on 16 vCPUs (AMD EPYC).", "Together these used 39 vCPU-minutes."]}}